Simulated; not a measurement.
{"formula": "Ni3Tl2S2", "space_group": "R-3m", "property": "electric field gradients and quadrupole couplings", "method": {"name": "r²SCAN", "program": "our DFT code", "known_error": "In our tests on 74 crystals, none a known magnet or with a U, 83 quadrupole couplings lay typically 10% from the measured ones, but small ones can be far off, and in four salts with nearly degenerate d orbitals Fe's Mössbauer splittings were mostly 1.6 to 3 times too large."}, "notes": ["The gradients are for atoms at rest. Vzz is the tensor's principal value of largest size. A coupling is the size of eQVzz/h, for the isotope's tabulated quadrupole moment Q (Stone, IAEA, INDC(NDS)-0833, 2021). A site's number counts its element's sites in the structure's order.", "Spin–orbit coupling is left out, which can move the gradients at and beside Tl. In our tests it moved some heavy elements' by next to nothing, and Bi's in Bi₂Se₃ by over half.", "The gradient at Ni is less sure than the known error says. In our repeats of gradients over 0.3 × 10²¹ V/m² that passed our other checks, our DFT code's and VASP's sizes differed by over a quarter at 17 of 48 sites of Ni and 12 of 44 of Ir, against 4% of all others.", "We haven't compared a gradient at Tl1 and Tl2 with measurement, so the known error doesn't cover it.", "The gradients are those of the magnetic state, whose order, uneven filling of the orbitals or slight distortion can give a site a gradient or an asymmetry that the structure's symmetry forbids. Where it makes a site's atoms differ, the largest is given. An NQR line leaves out the hyperfine field of that order, which would split it."], "caution": "The crystal's structure or ground state is in some doubt; see the notes after the results.", "structure": {"cell": {"a": 5.487, "c": 13.879}, "sites": [["Ni", "9d", 0.5, 0, 0.5], ["Tl", "3a", 0, 0, 0], ["Tl", "3b", 0, 0, 0.5], ["S", "6c", 0, 0, 0.2719]], "relaxed_in": "r²SCAN", "starting_structure": "a calculated one from the Materials Project"}, "values": {"sites": {"Ni": {"Vzz_1e21_V_per_m2": 1.86, "asymmetry": 0.02, "isotope": "61Ni", "quadrupole_coupling_size_MHz": 7.3, "highest_NQR_line_MHz": 3.65}, "Tl1": {"Vzz_1e21_V_per_m2": -47.7, "asymmetry": 0.0}, "Tl2": {"Vzz_1e21_V_per_m2": 53.1, "asymmetry": 0.0}, "S": {"Vzz_1e21_V_per_m2": -2.63, "asymmetry": 0.0, "Vzz_axis": "along c", "isotope": "33S", "quadrupole_coupling_size_MHz": 4.41, "highest_NQR_line_MHz": 2.21}}}, "ground_state": {"method": "r²SCAN", "program": "our DFT code", "energy_above_hull_meV_per_atom": 0, "magnetic_order": "ferromagnetic", "kind_of_order_is_decided_in_this_method": false}, "notes_on_the_results": {"notes": ["By Löwdin's projections, S's p orbital along the axis of Vzz holds 1.56 electrons, and the two across it 1.50 each on average. These counts move charge from anions to cations, so they compare only between sites with like neighbours, and to about 0.03 electron. In our tests an imbalance of under 0.2 electron followed the gradient poorly.", "At Ni, Tl1 and Tl2, a coarser mesh of k-points may change the gradient by up to a quarter, or by 0.04 × 10²¹ V/m² where it is small.", "The remaining notes are on the crystal's structure and ground state.", "The magnetic order is undecided, since the lowest states are too close to rank with confidence. DFT often gives a metal weak moments that the real one lacks, so this one's may not be real."]}, "run_times": {"this_property": ["Our DFT code, r²SCAN single point with electric field gradients, 2 runs (7 atoms, spin-polarised): 39 s (12×12×12 k-mesh) and 44 s (15×15×15 k-mesh) on 16 vCPUs (AMD EPYC).", "Our DFT code, r²SCAN single point (7 atoms, 9×9×9 k-mesh, spin-polarised): 4.3 min on 4 vCPUs (AMD EPYC).", "Together these used 40 vCPU-minutes."]}}